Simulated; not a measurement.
{"series": "H at one Al vacancy (at Al182, a vacancy of Al) in a stack of amorphous Al₂O₃ on amorphous InGaZnO₄, by the number of passivating atoms", "what_changes": "the number of passivating atoms", "about": "These values are gathered from the members' own records, and the series may have further members that aren't given here. A pair of members is compared in the methods that have both. The methods disagree on it if two put it in opposite orders, each by more than any stated margin, and it's otherwise too close to tell if one is within that margin. Signs are counted likewise. A percentage is null where the mean size is within the margin. Agreement between methods doesn't show that they're right.", "quantities": [{"quantity": "the binding energy against the free atoms or radicals, in eV, with the Fermi level at mid-gap in amorphous InGaZnO₄", "methods_and_checks": ["Plane-wave PAW DFT, with waves that fade out about a cutoff of 510 eV and end at 561, the one k-point (¼, ¼, ¼) and 0.01 eV of Gaussian smearing. The meta-GGA r²SCAN and the screened hybrid HSE06 each relaxed all the atoms, at a fixed lattice. The learned potential PET-MAD proposed the forms. Each defect is in its lowest held charge, and a group such as OH is whole unless a note says otherwise. A layer's band edges are calculated apart, in the same functional on a k-mesh, and lined up by the potential at its inner atoms. They are the bulk material's, and lack a thin layer's confinement, though a monolayer's are those of the lone sheet. A crystal's have r²SCAN's shift from spin–orbit coupling, which nothing else has, and a glass's lie in the tails of its bands. Against 10 measured activation energies of H₂'s reaction with dangling bonds and of the H's loss, with zero-point terms, HSE06 was 0.35 eV off on average (16% of their size). That missed our marks, but beat predicting no change between like cases. The others' mean misses were: HISS 0.36 eV (17%), r²SCAN 0.39 eV (18%). At the Si and Ge of a channel, its barriers counted from H₂ in the gas were on average 0.33 eV too low (21%), and its energies to free an H atom 0.48 eV too high (18%). Some of the measured barriers count from H₂ dissolved in the oxide, which could move that first error by 0.1 eV (6%) either way. Those are all in Si, SiGe, SiC or SiO₂, and no other material's, passivant's or step's energy was checked. r²SCAN's anharmonic X–H stretches were on average 2.6% from 12 measured ones, some of them on free surfaces. That failed our check, as it did no better between like cases than predicting no change. Against 10 measured levels of dangling bonds at Si and SiC under SiO₂, HSE06 was 0.58 eV off on average (28% of the gap). That failed our check, as it did no better between like cases than predicting no change. On Si its +1/0 levels were on average 0.31 eV too low (28%), and its 0/−1 levels 0.13 eV too high (12%). On SiC those of a C adatom over a second-layer C, which may not be the measured centre, were 2.01 eV too high (62%). Against 46 measured levels of main-group defects in bulk crystals, placed in the middle of such stacks' channels, HSE06 gave a value for 43, and was 0.13 eV off on average (7% of the gap). That missed our marks, but beat predicting no change between like cases. Against 24 measured levels of transition metals placed likewise, HSE06 was 0.18 eV off on average (13% of the gap). That passed our check. Against 9 measured levels in insulators, which are less surely assigned, HSE06 gave a value for 7, and was 0.54 eV off on average (8% of the insulator's calculated gap), mostly too low. That missed our marks, but beat predicting no change between like cases. Against 36 measured valence offsets at insulators, HSE06 was 0.73 eV off on average (36% of their size), mostly too low. That missed our marks, but beat predicting no change between like cases. HSE06's isotropic hyperfine couplings were a median of 22% from 9 measured ones. That missed our marks, but beat predicting no change between like cases. For amorphous Al₂O₃ on amorphous InGaZnO₄, the HSE06 barrier for holes from amorphous InGaZnO₄ into amorphous Al₂O₃, as a mean over its interfaces, is 1.21 eV (127%) under one laboratory's measurement, and has the opposite sign, so which side's band edge is the higher is probably wrong here."], "members": [{"member": "H", "note": "At mid-gap HSE06 has the charge −3 when bare, and 0 with the passivant. In HSE06's charge 0 the passivant has left the defect's own atoms, and bonds to O84. Bare: In HSE06 these atoms have left their sites in the clean stack, by up to 2.7 Å: in charge −2 and −3, Ga14. The energies and levels of such a charge include that rearrangement. Bare: In charge 0 and −2 the atoms ended in different forms in HSE06 and r²SCAN, so part of their difference is one of structure.", "HSE06": 5.15, "HISS": 5.3, "r²SCAN": 4.74}, {"member": "2 H", "note": "At mid-gap HSE06 has the charge −3 when bare, and −1 with the passivant. Bare: In HSE06 these atoms have left their sites in the clean stack, by up to 2.7 Å: in charge −2 and −3, Ga14. The energies and levels of such a charge include that rearrangement. Bare: In charge 0 and −2 the atoms ended in different forms in HSE06 and r²SCAN, so part of their difference is one of structure.", "HSE06": 10.28, "HISS": 10.53, "r²SCAN": 9.62}, {"member": "3 H", "note": "At mid-gap HSE06 has the charge −3 when bare, and 0 with the passivant. Bare: In HSE06 these atoms have left their sites in the clean stack, by up to 2.7 Å: in charge −2 and −3, Ga14. The energies and levels of such a charge include that rearrangement. Bare: In charge 0 and −2 the atoms ended in different forms in HSE06 and r²SCAN, so part of their difference is one of structure.", "HSE06": 14.81, "HISS": 15.24, "r²SCAN": 13.86}], "agreement": {"margin": 0.05, "all methods": {"on_each_member's_sign": {"agree": 3, "disagree": 0}, "on_each_pair's_order": {"agree": 3, "disagree": 0}}, "HISS against HSE06": {"on_each_member's_sign": {"agree": 3, "disagree": 0}, "on_each_pair's_order": {"agree": 3, "disagree": 0}, "mean_difference": 0.277, "mean_absolute_difference_as_percent_of_the_mean_size": 2.7, "mean_absolute_difference_in_changes_between_members_as_percent_of_their_mean_size": 2.9}, "r²SCAN against HSE06": {"on_each_member's_sign": {"agree": 3, "disagree": 0}, "on_each_pair's_order": {"agree": 3, "disagree": 0}, "mean_difference": -0.673, "mean_absolute_difference_as_percent_of_the_mean_size": 6.7, "mean_absolute_difference_in_changes_between_members_as_percent_of_their_mean_size": 5.6}}}, {"quantity": "the energy that passivation takes up, in eV, with atoms exchanged with their elements and the Fermi level at mid-gap in amorphous InGaZnO₄", "methods_and_checks": ["Plane-wave PAW DFT, with waves that fade out about a cutoff of 510 eV and end at 561, the one k-point (¼, ¼, ¼) and 0.01 eV of Gaussian smearing. The meta-GGA r²SCAN and the screened hybrid HSE06 each relaxed all the atoms, at a fixed lattice. The learned potential PET-MAD proposed the forms. Each defect is in its lowest held charge, and a group such as OH is whole unless a note says otherwise. A layer's band edges are calculated apart, in the same functional on a k-mesh, and lined up by the potential at its inner atoms. They are the bulk material's, and lack a thin layer's confinement, though a monolayer's are those of the lone sheet. A crystal's have r²SCAN's shift from spin–orbit coupling, which nothing else has, and a glass's lie in the tails of its bands. Against 10 measured activation energies of H₂'s reaction with dangling bonds and of the H's loss, with zero-point terms, HSE06 was 0.35 eV off on average (16% of their size). That missed our marks, but beat predicting no change between like cases. The others' mean misses were: HISS 0.36 eV (17%), r²SCAN 0.39 eV (18%). At the Si and Ge of a channel, its barriers counted from H₂ in the gas were on average 0.33 eV too low (21%), and its energies to free an H atom 0.48 eV too high (18%). Some of the measured barriers count from H₂ dissolved in the oxide, which could move that first error by 0.1 eV (6%) either way. Those are all in Si, SiGe, SiC or SiO₂, and no other material's, passivant's or step's energy was checked. r²SCAN's anharmonic X–H stretches were on average 2.6% from 12 measured ones, some of them on free surfaces. That failed our check, as it did no better between like cases than predicting no change. Against 10 measured levels of dangling bonds at Si and SiC under SiO₂, HSE06 was 0.58 eV off on average (28% of the gap). That failed our check, as it did no better between like cases than predicting no change. On Si its +1/0 levels were on average 0.31 eV too low (28%), and its 0/−1 levels 0.13 eV too high (12%). On SiC those of a C adatom over a second-layer C, which may not be the measured centre, were 2.01 eV too high (62%). Against 46 measured levels of main-group defects in bulk crystals, placed in the middle of such stacks' channels, HSE06 gave a value for 43, and was 0.13 eV off on average (7% of the gap). That missed our marks, but beat predicting no change between like cases. Against 24 measured levels of transition metals placed likewise, HSE06 was 0.18 eV off on average (13% of the gap). That passed our check. Against 9 measured levels in insulators, which are less surely assigned, HSE06 gave a value for 7, and was 0.54 eV off on average (8% of the insulator's calculated gap), mostly too low. That missed our marks, but beat predicting no change between like cases. Against 36 measured valence offsets at insulators, HSE06 was 0.73 eV off on average (36% of their size), mostly too low. That missed our marks, but beat predicting no change between like cases. HSE06's isotropic hyperfine couplings were a median of 22% from 9 measured ones. That missed our marks, but beat predicting no change between like cases. For amorphous Al₂O₃ on amorphous InGaZnO₄, the HSE06 barrier for holes from amorphous InGaZnO₄ into amorphous Al₂O₃, as a mean over its interfaces, is 1.21 eV (127%) under one laboratory's measurement, and has the opposite sign, so which side's band edge is the higher is probably wrong here."], "members": [{"member": "H", "note": "At mid-gap HSE06 has the charge −3 when bare, and 0 with the passivant. In HSE06's charge 0 the passivant has left the defect's own atoms, and bonds to O84. Bare: In HSE06 these atoms have left their sites in the clean stack, by up to 2.7 Å: in charge −2 and −3, Ga14. The energies and levels of such a charge include that rearrangement. Bare: In charge 0 and −2 the atoms ended in different forms in HSE06 and r²SCAN, so part of their difference is one of structure.", "HSE06": -2.89, "HISS": -3.04, "r²SCAN": -2.41}, {"member": "2 H", "note": "At mid-gap HSE06 has the charge −3 when bare, and −1 with the passivant. Bare: In HSE06 these atoms have left their sites in the clean stack, by up to 2.7 Å: in charge −2 and −3, Ga14. The energies and levels of such a charge include that rearrangement. Bare: In charge 0 and −2 the atoms ended in different forms in HSE06 and r²SCAN, so part of their difference is one of structure.", "HSE06": -5.75, "HISS": -6.0, "r²SCAN": -4.95}, {"member": "3 H", "note": "At mid-gap HSE06 has the charge −3 when bare, and 0 with the passivant. Bare: In HSE06 these atoms have left their sites in the clean stack, by up to 2.7 Å: in charge −2 and −3, Ga14. The energies and levels of such a charge include that rearrangement. Bare: In charge 0 and −2 the atoms ended in different forms in HSE06 and r²SCAN, so part of their difference is one of structure.", "HSE06": -8.01, "HISS": -8.46, "r²SCAN": -6.85}], "agreement": {"margin": 0.05, "all methods": {"on_each_member's_sign": {"agree": 3, "disagree": 0}, "on_each_pair's_order": {"agree": 3, "disagree": 0}}, "HISS against HSE06": {"on_each_member's_sign": {"agree": 3, "disagree": 0}, "on_each_pair's_order": {"agree": 3, "disagree": 0}, "mean_difference": -0.283, "mean_absolute_difference_as_percent_of_the_mean_size": 5.1, "mean_absolute_difference_in_changes_between_members_as_percent_of_their_mean_size": 5.9}, "r²SCAN against HSE06": {"on_each_member's_sign": {"agree": 3, "disagree": 0}, "on_each_pair's_order": {"agree": 3, "disagree": 0}, "mean_difference": 0.813, "mean_absolute_difference_as_percent_of_the_mean_size": 14.7, "mean_absolute_difference_in_changes_between_members_as_percent_of_their_mean_size": 13.3}}}, {"quantity": "the level 0/−1 with the passivant, in eV over the valence edge of amorphous InGaZnO₄", "methods_and_checks": ["Plane-wave PAW DFT, with waves that fade out about a cutoff of 510 eV and end at 561, the one k-point (¼, ¼, ¼) and 0.01 eV of Gaussian smearing. The meta-GGA r²SCAN and the screened hybrid HSE06 each relaxed all the atoms, at a fixed lattice. The learned potential PET-MAD proposed the forms. Each defect is in its lowest held charge, and a group such as OH is whole unless a note says otherwise. A layer's band edges are calculated apart, in the same functional on a k-mesh, and lined up by the potential at its inner atoms. They are the bulk material's, and lack a thin layer's confinement, though a monolayer's are those of the lone sheet. A crystal's have r²SCAN's shift from spin–orbit coupling, which nothing else has, and a glass's lie in the tails of its bands. Against 10 measured activation energies of H₂'s reaction with dangling bonds and of the H's loss, with zero-point terms, HSE06 was 0.35 eV off on average (16% of their size). That missed our marks, but beat predicting no change between like cases. The others' mean misses were: HISS 0.36 eV (17%), r²SCAN 0.39 eV (18%). At the Si and Ge of a channel, its barriers counted from H₂ in the gas were on average 0.33 eV too low (21%), and its energies to free an H atom 0.48 eV too high (18%). Some of the measured barriers count from H₂ dissolved in the oxide, which could move that first error by 0.1 eV (6%) either way. Those are all in Si, SiGe, SiC or SiO₂, and no other material's, passivant's or step's energy was checked. r²SCAN's anharmonic X–H stretches were on average 2.6% from 12 measured ones, some of them on free surfaces. That failed our check, as it did no better between like cases than predicting no change. Against 10 measured levels of dangling bonds at Si and SiC under SiO₂, HSE06 was 0.58 eV off on average (28% of the gap). That failed our check, as it did no better between like cases than predicting no change. On Si its +1/0 levels were on average 0.31 eV too low (28%), and its 0/−1 levels 0.13 eV too high (12%). On SiC those of a C adatom over a second-layer C, which may not be the measured centre, were 2.01 eV too high (62%). Against 46 measured levels of main-group defects in bulk crystals, placed in the middle of such stacks' channels, HSE06 gave a value for 43, and was 0.13 eV off on average (7% of the gap). That missed our marks, but beat predicting no change between like cases. Against 24 measured levels of transition metals placed likewise, HSE06 was 0.18 eV off on average (13% of the gap). That passed our check. Against 9 measured levels in insulators, which are less surely assigned, HSE06 gave a value for 7, and was 0.54 eV off on average (8% of the insulator's calculated gap), mostly too low. That missed our marks, but beat predicting no change between like cases. Against 36 measured valence offsets at insulators, HSE06 was 0.73 eV off on average (36% of their size), mostly too low. That missed our marks, but beat predicting no change between like cases. HSE06's isotropic hyperfine couplings were a median of 22% from 9 measured ones. That missed our marks, but beat predicting no change between like cases. For amorphous Al₂O₃ on amorphous InGaZnO₄, the HSE06 barrier for holes from amorphous InGaZnO₄ into amorphous Al₂O₃, as a mean over its interfaces, is 1.21 eV (127%) under one laboratory's measurement, and has the opposite sign, so which side's band edge is the higher is probably wrong here."], "members": [{"member": "H", "note": "In HSE06 these two charges are never the lowest together. In HSE06's charge 0 the passivant has left the defect's own atoms, and bonds to O84. Bare: In HSE06 these atoms have left their sites in the clean stack, by up to 2.7 Å: in charge −2 and −3, Ga14. The energies and levels of such a charge include that rearrangement. Bare: In charge 0 and −2 the atoms ended in different forms in HSE06 and r²SCAN, so part of their difference is one of structure.", "HSE06": 1.69, "HISS": 2.23, "TASK": 0.32, "r²SCAN": 0.5}, {"member": "2 H", "note": "Bare: In HSE06 these atoms have left their sites in the clean stack, by up to 2.7 Å: in charge −2 and −3, Ga14. The energies and levels of such a charge include that rearrangement. Bare: In charge 0 and −2 the atoms ended in different forms in HSE06 and r²SCAN, so part of their difference is one of structure.", "HSE06": 0.82, "HISS": 1.26, "TASK": -0.09}], "agreement": {"margin": 0.05, "HISS against HSE06": {"on_each_member's_sign": {"agree": 2, "disagree": 0}, "on_each_pair's_order": {"agree": 1, "disagree": 0}, "mean_difference": 0.49, "mean_absolute_difference_as_percent_of_the_mean_size": 39.0, "mean_absolute_difference_in_changes_between_members_as_percent_of_their_mean_size": 11.5}, "TASK against HSE06": {"on_each_member's_sign": {"agree": 1, "disagree": 1}, "on_each_pair's_order": {"agree": 1, "disagree": 0}, "mean_difference": -1.14, "mean_absolute_difference_as_percent_of_the_mean_size": 90.8, "mean_absolute_difference_in_changes_between_members_as_percent_of_their_mean_size": 52.9}}}]}